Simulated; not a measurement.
{"formula": "Hf3Mn2Fe", "space_group": "P4/mmm", "property": "electric field gradients and quadrupole couplings", "method": {"name": "r²SCAN", "program": "dft", "known_error": "In our tests on 74 crystals, none a known magnet or with a U, 83 quadrupole couplings lay typically 10% from the measured ones, but small ones can be far off, and in four salts with nearly degenerate d orbitals Fe's Mössbauer splittings were mostly 1.6 to 3 times too large."}, "notes": ["The gradients are for atoms at rest. Vzz is the tensor's principal value of largest size. A coupling is the size of eQVzz/h, for the isotope's tabulated quadrupole moment Q (Stone, IAEA, INDC(NDS)-0833, 2021). A site's number counts its element's sites in the structure's order.", "Spin–orbit coupling is left out, which can move the gradients at and beside Hf. In our tests it moved some heavy elements' by next to nothing, and Bi's in Bi₂Se₃ by over half.", "The gradients are those of the magnetic state, whose order, uneven filling of the orbitals or slight distortion can give a site a gradient or an asymmetry that the structure's symmetry forbids. Where it makes a site's atoms differ, the largest is given. An NQR line leaves out the hyperfine field of that order, which would split it.", "The remaining notes are on the crystal's structure and ground state.", "r²SCAN puts the magnetic metals Cr, Fe and Co too low in energy beside many of their compounds, so one that has been made can seem unstable, most of all where that element is among its competing phases.", "r²SCAN can give a metal moments that are too large, or that the real one lacks, and can choose the wrong order."], "caution": "Some of these results are doubtful; see the notes after them.", "structure": {"cell": {"a": 3.183, "c": 9.841}, "sites": [["Hf", "1a", 0, 0, 0], ["Hf", "2g", 0, 0, 0.3441], ["Mn", "2h", 0.5, 0.5, 0.1716], ["Fe", "1d", 0.5, 0.5, 0.5]], "relaxed_in": "r²SCAN", "starting_structure": "a guess, made by putting other elements into a known structure and scaling its cell"}, "values": {"sites": {"Hf1": {"Vzz_1e21_V_per_m2": 1.29, "asymmetry": 0.0, "isotope": "177Hf", "quadrupole_coupling_size_MHz": 105, "highest_NQR_line_MHz": 22.4}, "Hf2": {"Vzz_1e21_V_per_m2": 3.06, "asymmetry": 0.0, "isotope": "177Hf", "quadrupole_coupling_size_MHz": 249, "highest_NQR_line_MHz": 53.4}, "Mn": {"Vzz_1e21_V_per_m2": -0.49, "asymmetry": 0.0, "Vzz_axis": "along c", "isotope": "55Mn", "quadrupole_coupling_size_MHz": 3.93, "highest_NQR_line_MHz": 1.18}, "Fe": {"Vzz_1e21_V_per_m2": -0.12, "asymmetry": 0.0}}}, "ground_state": {"method": "r²SCAN", "program": "dft", "energy_above_hull_meV_per_atom": 113, "magnetic_order": "antiferromagnetic", "kind_of_order_is_decided_in_this_method": false}, "notes_on_the_results": {"notes": ["By Löwdin's projections, Mn's d orbitals hold 5.77 electrons, and dxy + dx²−y² − (dxz + dyz)/2 − dz² is −0.02, with z along the axis of Vzz. These counts move charge from anions to cations, so they compare only between sites with like neighbours, and to about 0.03 electron. A positive imbalance makes Vzz more positive, but uneven p orbitals, which aren't counted, often outweigh it.", "At Hf1, Hf2 and Fe, a coarser mesh of k-points may change the gradient by up to a quarter, or by 0.04 × 10²¹ V/m² where it is small.", "The remaining notes are on the crystal's structure and ground state.", "The magnetic order is undecided, since the lowest states are too close to rank with confidence.", "Against the structure on which the magnetic orders were first compared, the lowest one's relaxation strains the crystal by up to 3.6% and shifts atoms by up to 0.07 Å."]}, "run_times": {"this_property": ["r²SCAN single point with electric field gradients, 2 runs (12 atoms, spin-polarised): 29 s (484 k-points) and 55 s (968 k-points) on 16 vCPUs (AMD EPYC).", "r²SCAN single point (12 atoms, 484 k-points, spin-polarised): 32 s on 16 vCPUs (AMD EPYC).", "Together these used 31 vCPU-minutes."]}}